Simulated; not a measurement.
{"formula": "KSb", "space_group": "P2_1/c", "property": "spin–orbit splittings at the band edges", "method": {"name": "r²SCAN with spin–orbit coupling", "program": "dft", "known_error": "In our tests on 11 semiconductors with no atom heavier than tellurium, r²SCAN's split-off energies were typically 5% under the measured ones (in Carrier and Wei, arXiv:cond-mat/0403409), while its gaps are usually too narrow, and its spin splittings have had only one test against measurement (Sakano et al., arXiv:1205.3005)."}, "notes": ["The bands, and so the gap, were made self-consistent with spin–orbit coupling, with no atom moved.", "The crystal has an inversion, which with time reversal keeps every level twofold, so no band's spins are split.", "Coordinates of k are in the reciprocal axes of the conventional cell.", "The remaining notes are on the crystal's structure and ground state.", "Without spin–orbit coupling, a narrow gap in r²SCAN+rVV10 of a compound of Sb, Te, Hg or Tl can be too wide as well as too narrow."], "caution": "The crystal's structure or ground state is in some doubt; see the notes after the results.", "values": {"r²SCAN_gap_without_the_coupling_eV": 0.96, "r²SCAN_gap_with_the_coupling_eV": 0.93, "valence_top_at": "near k = (0.17, 0, 0.25)", "conduction_bottom_at": "near k = (0.25, 0, −0.04)", "valence_spin_splitting_meV": 0, "valence_spin_splitting_coefficient_α_eV_Å": 0, "conduction_spin_splitting_meV": 0, "conduction_spin_splitting_coefficient_α_eV_Å": 0}, "measured": ["Measured: band gap 0.9 eV."], "structure": {"cell": {"a": 7.149, "b": 6.932, "c": 13.352, "beta": 115.02}, "sites": [["K", "4e", 0.2205, 0.0992, 0.3313], ["K", "4e", 0.2403, 0.6675, 0.5325], ["Sb", "4e", 0.3175, 0.1677, 0.6217], ["Sb", "4e", 0.3207, 0.5995, 0.2869]], "relaxed_in": "r²SCAN+rVV10", "starting_structure": "a measured one from the Crystallography Open Database"}, "ground_state": {"method": "r²SCAN+rVV10", "program": "dft", "energy_above_hull_meV_per_atom": 0, "magnetic_order": "none"}, "notes_on_the_results": {"notes": ["Without the coupling, neither edge is a threefold level that lies clear of the other bands, so no split-off energy is given.", "The remaining notes are on the crystal's structure and ground state.", "Learned potentials relaxed some other structures of this formula and put them higher, and DFT didn't calculate them, so one may still be lower."]}, "run_times": {"this_property": ["r²SCAN single point (16 atoms, 18 k-points): 23 s on 4 vCPUs (Intel Xeon).", "r²SCAN single point (16 atoms, 72 k-points): 11 s on 16 vCPUs (AMD EPYC).", "r²SCAN single point with band energies, 3 runs (16 atoms, 48 k-points): from 7 s (bands at 33 k-points) to 18 s (bands at 91 k-points) on 16 vCPUs (AMD EPYC), summing to 34 s.", "r²SCAN+SOC single point with band energies (16 atoms, 36 k-points, with a search for the band edges over many further k-points): 28 s on 16 vCPUs (AMD EPYC).", "Together these used 21 vCPU-minutes."]}}